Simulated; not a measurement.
{"formula": "Zr4C2O", "space_group": "C2/m", "property": "orbital make-up of the electronic states", "method": {"name": "r²SCAN, with Löwdin's projections of the states", "program": "our DFT code", "known_error": "In our tests on 61 crystals, our DFT code and VASP agreed within 0.05 eV on a centre and 1 point on a share nine times in ten, but another choice of orbitals often changes a share by 10 to 60% of itself, and typically moves a centre by 0.1 eV, or by 0.3 for an early metal's d and 0.7 for a metal's p."}, "notes": ["Our DFT code projects the states on free atoms' orbitals, made orthogonal by Löwdin's method, and our own script averages over energy, so counts and shares are approximate.", "A shell's centre is the mean energy of the middle 80% of its filled states, over all its element's atoms, and its marks are the means around their 10% and 90% points. Its count includes its share of the bonds, so a formally empty shell has one too.", "What a shell has below the lowest energy that is counted, as in the 2s bands of N, O and F, is left out, so its count can be short.", "Energies are from the Fermi level, and states are counted down to −12 eV. A shell may have gaps between its marks, so its centre is a mean and needn't be a level. Weight in a distant band can pull a mark far out, and the centre too.", "Densities of states are of both spins, and are converged to about 5%, except beside narrow peaks and in dips. Those at the Fermi level are averaged over about 0.1 eV, so beside a steep edge they take in its tail.", "The rest of the states lies in shells that aren't named, such as most elements' outer s, or in no orbital, as between the atoms. Most metals' empty p shells aren't projected on, so their neighbours' counts and shares take in part of that weight."], "values": {"filled_shells": {"Zr 4d": {"electrons_per_atom": 2.8, "centre_eV": -2.87, "lower_mark_eV": -8.1, "upper_mark_eV": -0.7}, "C 2p": {"electrons_per_atom": 3.2, "centre_eV": -3.4, "lower_mark_eV": -4.5, "upper_mark_eV": -2.4}, "O 2p": {"electrons_per_atom": 4.9, "centre_eV": -6.53, "lower_mark_eV": -7.0, "upper_mark_eV": -4.6}}, "states_at_the_fermi_level_per_eV_per_atom": 0.35, "mean_states_per_eV_per_atom_in_ranges_from_the_fermi_level": {"−1.5 to 0 eV": 0.48, "−0.3 to 0 eV": 0.22, "0 to 0.3 eV": 0.42, "0 to 1.5 eV": 0.42}, "shares_at_the_fermi_level_percent": {"Zr 4d": 83, "C 2p": 6, "O 2p": 2, "the rest": 9}, "states_at_the_fermi_level_per_eV_per_atom_of_its_element": {"Zr 4d": 0.51, "C 2p": 0.07, "O 2p": 0.058}}, "structure": {"cell": {"a": 12.268, "b": 3.278, "c": 5.685, "beta": 117.12}, "sites": [["Zr", "4i", 0.1313, 0, 0.8072], ["Zr", "4i", 0.3676, 0, 0.7054], ["C", "4i", 0.2575, 0, 0.2585], ["O", "2a", 0, 0, 0]], "relaxed_in": "r²SCAN", "starting_structure": "a calculated one from the Alexandria database"}, "ground_state": {"method": "r²SCAN", "program": "our DFT code", "energy_above_hull_meV_per_atom": 55, "magnetic_order": "none"}, "notes_on_the_results": {"notes": ["Within 1.5 eV of the Fermi level the density of states, per eV and atom and averaged over about 0.1 eV, is highest (0.84) at −1.30 eV. It stays above half of that from −1.58 to −0.73 eV. Within 1.5 eV of the Fermi level it is lowest (0.19) at −0.25 eV."]}, "run_times": {"this_property": ["Our DFT code, r²SCAN single point with density of states (7 atoms, 847 k-points, 5,733-point k-mesh for the density of states): 28 s on 16 vCPUs (AMD EPYC)."]}}